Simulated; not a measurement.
{"formula": "Cd4Te3S", "space_group": "Pmm2", "property": "electronic permittivity and Born charges", "method": {"name": "HSE06 perturbation theory, with the ions held, on the structure from r²SCAN+rVV10", "program": "dft", "known_error": "In our tests of HSE06 on 19 crystals without moments, the electronic permittivity was typically 2% from the measured one, and at worst 35% too low."}, "notes": ["The indices and the reflectance, at normal incidence, hold well below the gap and above the vibrations, and the polarisability is by Clausius and Mossotti's relation. A single permittivity is a mean over directions, and the single index and the reflectance follow from the mean electronic permittivity. The principal indices are listed lowest first, and the birefringence is their spread.", "Tensors have x along a and y in the plane of a and b, and a Born tensor is that of the atom at its site's listed position, with a row for each direction of the field. An element's sites are numbered in the structure's order.", "The structure's stability wasn't tested in HSE06.", "The values leave out spin–orbit coupling.", "The remaining notes are on the crystal's structure and ground state.", "Without spin–orbit coupling, a narrow gap in r²SCAN+rVV10 of a compound of Sb, Te, Hg or Tl can be too wide as well as too narrow.", "With spin–orbit coupling a gap in r²SCAN+rVV10 is usually too narrow, so it needn't be nearer the real one than the gap without."], "caution": "Some of these results are doubtful; see the notes after them.", "values": {"electronic_permittivity": 6.69, "refractive_index": 2.59, "principal_refractive_indices": [2.575, 2.587, 2.594], "birefringence": 0.019, "reflectance_below_the_gap": 0.196, "electronic_polarisability_Å3_per_formula_unit": 39.9, "electronic_permittivity_tensor": [[6.69, 0, 0], [0, 6.73, 0], [0, 0, 6.63]], "born_charges_e": [{"site": "Cd1", "mean": 2.11, "tensor": [[2.14, 0, 0], [0, 2.08, 0], [0, 0, 2.11]]}, {"site": "Cd2", "mean": 2.34, "tensor": [[2.35, 0, 0], [0, 2.37, 0], [0, 0, 2.3]]}, {"site": "Cd3", "mean": 2.22, "tensor": [[2.19, 0, 0], [0, 2.27, -0.04], [0, 0.07, 2.2]]}, {"site": "Te1", "mean": -2.08, "tensor": [[-2.14, 0, 0], [0, -2.15, 0], [0, 0, -1.95]]}, {"site": "Te2", "mean": -2.06, "tensor": [[-2.01, 0, 0], [0, -2.02, -0.13], [0, 0.02, -2.15]]}, {"site": "S", "mean": -2.68, "tensor": [[-2.7, 0, 0], [0, -2.79, 0], [0, 0, -2.56]]}]}, "structure": {"cell": {"a": 4.493, "b": 9.017, "c": 6.305}, "sites": [["Cd", "1a", 0, 0, 0], ["Cd", "1b", 0, 0.5, 0.0561], ["Cd", "2h", 0.5, 0.2697, 0.4989], ["Te", "1c", 0.5, 0, 0.2673], ["Te", "2g", 0, 0.2628, 0.7653], ["S", "1d", 0.5, 0.5, 0.2623]], "relaxed_in": "r²SCAN+rVV10", "starting_structure": "a calculated one, made by putting other elements into a structure from the Materials Project or the Crystallography Open Database and relaxing it with the learned potential PET-OMat"}, "ground_state": {"method": "r²SCAN+rVV10", "program": "dft", "energy_above_hull_meV_per_atom": 21, "magnetic_order": "none"}, "notes_on_the_results": {"notes": ["The DFT code puts the error of ε∞ from its k-points at 0.093, or 1.4% of its mean, which is within the 5% that we allow.", "Where the gap without exact exchange is narrow or closed, as it is here, HSE06's electronic permittivity can be far off.", "The remaining notes are on the crystal's structure and ground state.", "Another structure of this formula, one from Alexandria in space group Pmn2_1, lies 7 meV per atom below the crystal."]}, "run_times": {"this_property": ["HSE06 single point (8 atoms, 36 k-points): 17 s on 16 vCPUs (AMD EPYC).", "HSE06 DFPT permittivity and Born charges with their ground state (8 atoms, 36 k-points, 1,120-point k-mesh for the field's response in a reduced basis, 12-point k-mesh for the exact exchange in that response): 44 min on 32 vCPUs (Intel Xeon).", "Together these used 23 vCPU-hours."]}}